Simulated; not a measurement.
{"formula": "In2S3", "space_group": "Cmc2_1", "property": "Seebeck coefficient against doping and temperature", "of": {"carriers": "holes"}, "method": {"name": "Boltzmann equation at a constant relaxation time, on r²SCAN's bands with spin–orbit coupling and without rVV10", "program": "The DFT code and BoltzTraP2 26.3.1", "known_error": "In our only tests with gaps over 1 eV in r²SCAN, on three oxides and TiCoSb, whose gaps reach 2.2 eV, it fell short of all 14 measured coefficients, typically by a third. Our checks add no k-points between the lines that a note describes, so a value can occasionally be off by several times what they show, above all where many bands cross near an edge, as in a supercell."}, "notes": ["Each mass is that of one parabolic band with as many holes and the same conductivity or Seebeck coefficient.", "The values without an axis are for grains of all orientations side by side.", "While one sign of carrier conducts, the coefficient depends on how the relaxation time changes with energy, and not on its length. The second set of values has scattering in proportion to the density of states, which in doped crystals missed measurements by more, nearly always falling short, and sometimes had the wrong sign.", "Doping only moves the Fermi level in the static crystal's bands, which is crude at 10²¹ per cm³. Phonon drag and polarons are left out, and whether the crystal can be so doped or so heated isn't calculated.", "The remaining notes are on the crystal's structure and ground state.", "The gap in r²SCAN+rVV10 is typically 20 to 30% too narrow, by our tests."], "caution": "Some of these results are doubtful; see the notes after them.", "values": {"net_doping_per_cm3": [1e+18, 1e+19, 1e+20, 1e+21], "seebeck_coefficient_microvolt_per_K": {"300 K": [692, 494, 300, 125], "600 K": [768, 570, 372, 177], "900 K": [799, 601, 402, 204]}, "seebeck_coefficient_with_scattering_by_density_of_states_microvolt_per_K": {"300 K": [623, 426, 237, 103], "600 K": [734, 536, 340, 159], "900 K": [773, 578, 380, 186]}, "seebeck_coefficient_by_axis_microvolt_per_K": {"a": {"300 K": [682, 484, 289, 116], "600 K": [761, 563, 365, 173], "900 K": [800, 601, 403, 207]}, "b": {"300 K": [699, 501, 306, 129], "600 K": [771, 572, 374, 178], "900 K": [798, 600, 401, 201]}, "c": {"300 K": [684, 486, 292, 124], "600 K": [769, 571, 373, 181], "900 K": [804, 606, 408, 210]}}, "conductivity_over_relaxation_time_1e18_per_ohm_m_s": {"300 K": [0.029, 0.29, 2.8, 26], "600 K": [0.025, 0.25, 2.5, 24], "900 K": [0.022, 0.22, 2.2, 21]}, "conductivity_over_relaxation_time_by_axis_1e18_per_ohm_m_s": {"a": {"300 K": [0.024, 0.24, 2.4, 20], "600 K": [0.02, 0.2, 1.9, 18], "900 K": [0.017, 0.17, 1.7, 16]}, "b": {"300 K": [0.051, 0.51, 5.1, 49], "600 K": [0.047, 0.47, 4.6, 45], "900 K": [0.041, 0.41, 4.1, 39]}, "c": {"300 K": [0.011, 0.11, 1.0, 9.1], "600 K": [0.0091, 0.091, 0.9, 8.6], "900 K": [0.0081, 0.081, 0.81, 7.8]}}, "undoped_seebeck_coefficient_microvolt_per_K": {"900 K": -609}, "undoped_seebeck_coefficient_with_scattering_by_density_of_states_microvolt_per_K": {"900 K": -912}, "undoped_seebeck_coefficient_by_axis_microvolt_per_K": {"a": {"900 K": -703}, "b": {"900 K": -346}, "c": {"900 K": -824}}, "undoped_conductivity_over_relaxation_time_1e18_per_ohm_m_s": {"900 K": 0.00023}, "undoped_conductivity_over_relaxation_time_by_axis_1e18_per_ohm_m_s": {"a": {"900 K": 0.00024}, "b": {"900 K": 0.00025}, "c": {"900 K": 0.00021}}, "undoped_carriers_of_each_sign_per_cm3": {"900 K": 1600000000000000.0}, "fermi_level_below_the_valence_band_top_eV": {"300 K": [-0.14, -0.08, -0.02, 0.07], "600 K": [-0.34, -0.22, -0.1, 0.04], "900 K": [-0.56, -0.38, -0.2, 0.0]}, "conductivity_mass_in_electron_masses": {"300 K": [0.98, 0.98, 0.99, 1.1], "600 K": [1.1, 1.1, 1.1, 1.2], "900 K": [1.3, 1.3, 1.3, 1.3]}, "seebeck_mass_in_electron_masses": {"300 K": [4.7, 4.7, 4.7, 4.8], "600 K": [4.2, 4.2, 4.2, 3.9], "900 K": [3.6, 3.6, 3.5, 3.3]}, "highest_power_factor_over_relaxation_time_1e10_W_per_m_K2_s": {"300 K": 42, "600 K": 74, "900 K": 87}, "doping_at_that_power_factor_per_cm3": {"300 K": 7e+20, "600 K": 1e+21, "900 K": 1e+21}, "seebeck_coefficient_at_that_power_factor_microvolt_per_K": {"300 K": 152, "600 K": 177, "900 K": 204}, "gap_of_these_bands_eV": 1.75}, "structure": {"cell": {"a": 3.947, "b": 18.92, "c": 6.377}, "sites": [["In", "4a", 0, 0.1125, 0], ["In", "4a", 0, 0.3326, 0.0503], ["S", "4a", 0, 0.1019, 0.3769], ["S", "4a", 0, 0.2262, 0.7887], ["S", "4a", 0, 0.4382, 0.3229]], "relaxed_in": "r²SCAN+rVV10", "starting_structure": "a calculated one from the Alexandria database"}, "ground_state": {"method": "r²SCAN+rVV10", "program": "dft", "energy_above_hull_meV_per_atom": 20, "magnetic_order": "none"}, "notes_on_the_results": {"notes": ["The bands have a gap of 1.75 eV, against a gap of 1.75 eV without spin–orbit coupling.", "Within 0.3 eV of their top, the valence bands have maxima at a point near k = (0.19, 0.54, 0) (4 valleys), at a point near k = (0.3, 0.99, 0) (2 valleys, 0.05 eV lower) and at the zone-boundary point k = (0, 0, 0.5) (one valley, 0.06 eV lower). Here k is in the reciprocal axes of the conventional cell. Valleys with a barrier of under 15 meV between them count as one. Where two bands cross, the interpolation can make the crossing look like a valley.", "The sums count the calculated bands' states within 1.2 eV of the band edges, with BoltzTraP2's limit on the Fermi function's argument (fd._FD_XMAX) set to 60. For the second set, our script finds the mean squared velocity at each energy in bins of 0.005 meV, on up to eight randomly shifted k-meshes.", "BoltzTraP2 interpolated the bands from 1,186 k-points that symmetry leaves distinct, and misses further points near the edges by about 1 meV. The crystal's lattice planes lie up to 9.5 Å apart, so each k-point near a band edge was put on a line of 16 across the zone, at right angles to those planes. As a check, the sums were repeated with lines of half as many, and with a Fourier series that is smoother from one line to the next, each time with other random shifts. That changes the given tables of Seebeck coefficients and conductivities by 2% or less, with a coefficient's size taken as at least 86 μV/K and at most 500.", "The undoped values hang on the gap, and the coefficient above all on the assumption that electrons and holes have the same relaxation time. At 900 K they hold only for a perfect crystal, since a real one's defects can outnumber so few carriers. At 300 and 600 K so few carriers cross the gap that they aren't given.", "The highest power factor is sought among the dopings of 10¹⁷ to 10²¹ per cm³ that give the coefficient the carriers' own sign, and leave the Fermi level within 0.5 eV of the gap. At 600 and 900 K it is still rising at one of those limits.", "The remaining notes are on the crystal's structure and ground state.", "The crystal lies 20 meV per atom above another structure of this formula, a measured one (COD 4000813) in space group I4_1/amd."]}, "run_times": {"this_property": ["r²SCAN single point, 2 runs (10 atoms): 7 s (36 k-points) and 15 s (200 k-points) on 4 vCPUs (AMD EPYC).", "r²SCAN single point with band energies, 2 runs (10 atoms, 36 k-points): 11 s (bands at 25 k-points) and 14 s (bands at 63 k-points) on 4 vCPUs (AMD EPYC).", "r²SCAN+SOC single point with band energies, 4 runs (10 atoms, 36 k-points): from 10 s (bands at 12 k-points) to 42 s (bands at 154 k-points) on 16 vCPUs (AMD EPYC), summing to 1.8 min.", "r²SCAN+SOC single point with band energies, 4 runs (10 atoms, 36 k-points, bands at 212 k-points): 34 s to 2.4 min each on 16 vCPUs (Intel Xeon), summing to 7.0 min.", "BoltzTraP2, band interpolation and Boltzmann transport, 3 runs (10 atoms, 24 bands): from 1.7 min to 1.9 min (both of those: 1,186 irreducible k-points) on 4 vCPUs (AMD EPYC), summing to 5.4 min.", "BoltzTraP2, band interpolation and search for valleys (10 atoms, 24 bands, 344 irreducible k-points): 15 s on 4 vCPUs (Intel Xeon).", "Together these used 2.8 vCPU-hours."]}}